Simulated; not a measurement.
{"formula": "Eu2Mo3O12", "space_group": "C2/c", "property": "magnetic ground state among collinear orders", "method": {"name": "r²SCAN", "program": "dft", "known_error": "On compounds whose moments are Eu's in our tests, it told rightly whether a magnet has a net moment or is an antiferromagnet in 40 of 65, gave a net moment to 25 of the 51 antiferromagnets, and gave moments to all 6 that have no magnetic order. Its competing phases and elements may have used one too. Put on one zero, their energies agreed within 0.13 meV per atom in nine of ten, but about one magnetic run in fifty ended in another state."}, "notes": ["The moments are spins alone, and a site's is that within a sphere whose radius is about 0.4 of its atom's shortest bond.", "A label such as O2 counts that element's sites, in the structure's order.", "r²SCAN puts Eu's filled 4f levels too high, which narrows the gap of a compound of divalent Eu or closes it, and its volume can be 5% too small. It also binds trivalent Eu too weakly, by about 0.6 eV for each Eu atom beyond its usual error, in our test against measurement.", "Beside the open 4f shell of trivalent Ce, Eu or Yb, the gap in r²SCAN usually opens at the 4f levels, and was 4 to 8 times too narrow in our tests on five oxides."], "caution": "Some of these results are doubtful; see the notes after them.", "values": {"magnetic_order": "ferromagnetic", "kind_of_order_is_decided_in_this_method": false, "net_moment_μB_per_formula_unit": 12.0, "magnetisation_T": 0.59, "site_moments_μB": {"Eu": 5.96, "O2": -0.03}, "list_of_orders": [{"order": "parallel spins", "energy_meV_per_magnetic_atom": 0}, {"order": "spins opposed in half of the Eu–Eu pairs at 3.92 Å, none at 3.96 Å and all at 5.15 Å", "energy_meV_per_magnetic_atom": 0.5}, {"order": "spins opposed in all of the Eu–Eu pairs at 3.92 Å, none at 3.96 Å and none at 5.15 Å", "energy_meV_per_magnetic_atom": 0.5}, {"order": "spins opposed in half of the Eu–Eu pairs at 3.92 Å, half at 3.96 Å and half at 5.15 Å", "energy_meV_per_magnetic_atom": 0.5}]}, "structure": {"cell": {"a": 7.437, "b": 11.438, "c": 11.746, "beta": 108.61}, "sites": [["Eu", "8f", 0.1704, 0.1261, 0.0886], ["Mo", "4e", 0, 0.8762, 0.25], ["Mo", "8f", 0.1628, 0.3755, 0.5748], ["O", "8f", 0.0131, 0.0436, 0.8853], ["O", "8f", 0.0562, 0.291, 0.9545], ["O", "8f", 0.1243, 0.2032, 0.4013], ["O", "8f", 0.1471, 0.4741, 0.457], ["O", "8f", 0.2021, 0.45, 0.7119], ["O", "8f", 0.1993, 0.2136, 0.7807]], "relaxed_in": "r²SCAN", "starting_structure": "a measured one from the Crystallography Open Database"}, "ground_state": {"method": "r²SCAN", "program": "dft", "energy_above_hull_meV_per_atom": 0}, "notes_on_the_results": {"notes": ["By their coarse meshes of k-points, the list's energies can be several meV off.", "The lowest orders that were compared lie within 1 meV per magnetic atom of each other, so in this method the crystal would order only below about 10 K, if at all, unless other pairs of spins couple more strongly.", "Its Eu has a moment of about 6 μB, which marks it as trivalent, or nearly so. The real trivalent ion has no moment in its ground state, since its orbital moment, which is left out here, cancels its spin. r²SCAN also puts its one empty majority-spin 4f level at or just above the Fermi level, which closes any real gap or makes it far too narrow.", "The magnetic order is undecided, since the lowest states are too close to rank with confidence. One of them has a net moment of 6.0 μB per formula unit, and the values are for another.", "This is the lowest state found from 11 collinear starts. The list's distances and energies, per Eu, are from rougher runs with fewer k-points, on the structure relaxed from parallel spins. In the rougher runs, an opposed order at +0.8 meV per Eu has a gap in r²SCAN that is 0.09 eV wider than parallel spins'. The list leaves out further states, from +0.6 up."]}}